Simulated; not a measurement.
{"formula": "AlVTe2O8", "space_group": "P2_1/c", "property": "the band gap in LAK, TASK, mTASK or HLE17, semilocal stand-ins for a hybrid", "method": {"name": "a meta-GGA made for gaps, starting from the crystal as relaxed in r²SCAN+rVV10", "program": "VASP 6.6.1", "settings": {"functional": "LAK"}, "run_in": "LAK", "in_general": "Each meta-GGA is self-consistent on the ground state's structure and magnetic order, without spin–orbit coupling. Against measured gaps, our mean signed errors for s–p semiconductors and for insulators over 4.5 eV were: TASK +0.1 and −0.5 eV, mTASK +0.4 and +0.5, LAK −0.2 and −2.4, HLE17 −0.3 and −1.7, and r²SCAN −0.6 and −2.5. All were low for oxides with empty d shells, and TASK averaged −0.7 in oxides and fluorides. VASP gives the levels, and our own scripts find the band edges. Any check in GPAW calls Libxc through a wrapper of our own for LAK and HLE17, and makes some of its PAW files afresh."}, "values": {"band_gap_in_LAK_in_eV": 3.02, "excess_of_the_least_direct_gap_over_the_band_gap_in_LAK_in_eV": 0.02}, "structure": {"cell": {"a": 7.846, "b": 4.8, "c": 17.574, "beta": 113.23}, "sites": [["Al", "4e", 0.011, 0.2498, 0.1758], ["V", "4e", 0.2766, 0.2272, 0.4288], ["Te", "4e", 0.205, 0.6723, 0.0675], ["Te", "4e", 0.3339, 0.7373, 0.7796], ["O", "4e", 0.0332, 0.0798, 0.5796], ["O", "4e", 0.0989, 0.0449, 0.9008], ["O", "4e", 0.0991, 0.5689, 0.2501], ["O", "4e", 0.2226, 0.5675, 0.8624], ["O", "4e", 0.2342, 0.0769, 0.2148], ["O", "4e", 0.3335, 0.1094, 0.5336], ["O", "4e", 0.3738, 0.6116, 0.1795], ["O", "4e", 0.4522, 0.1234, 0.9196]], "relaxed_in": "r²SCAN+rVV10", "starting_structure": "a measured one from the Crystallography Open Database"}, "notes_on_the_results": {"notes": ["Band gap in LAK, by VASP, on the structure that r²SCAN+rVV10 gave: 3.02 eV, indirect, from a point near k = (0.03, 0.29, −0.12) to the zone-boundary point k = (0.5, 0, −0.5). The least direct gap is 3.04 eV, at a point near k = (0.48, 0, −0.59). Here k is in the reciprocal axes of the conventional cell.", "Band gap in r²SCAN+rVV10 itself, by our DFT code in the ground state: 2.94 eV, indirect, from a point near k = (0, 0.29, 0) to the zone-boundary point k = (0.5, 0, −0.5)."]}, "run_times": {"this_calculation": ["VASP, LAK ground state and band-edge search (48 atoms, 18 k-points): 72 min on 16 vCPUs (AMD EPYC)."]}}